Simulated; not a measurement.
{"series": "recombinative desorption, as the site changes (reaction: F* + H* → HF(g); crystal: Si; face: (110); cover of the other sites: H)", "what_changes": "the site", "about": "These values are gathered from the members' own records, and the series may have further members that aren't given here. A pair of members is compared in the methods that have both. The methods disagree on it if two put it in opposite orders, each by more than any stated margin, and it's otherwise too close to tell if one is within that margin. Signs are counted likewise. A percentage is null where the mean size is within the margin. Agreement between methods doesn't show that they're right.", "quantities": [{"quantity": "the largest rise on the whole way from the reactants to the products, any desorption included, in eV", "methods_and_checks": ["Plane-wave PAW DFT on slabs in the DFT code, with no zero-point terms. A learned potential proposed the structures, r²SCAN+rVV10 converged them, and any other method is a single point on those. This sort of step missed our check against measurements. Against 6 measured barriers to the desorption of H₂ from Si, Ge and diamond, and of HCl and HBr from Ge, with zero-point terms added and the lowest of our mechanisms for each, r²SCAN+rVV10 was off by 0.33 eV on average (15% of their mean size), and too high in 4. On the same structures the error was 0.34 eV (15%) in HSE06-D3(BJ), 0.43 eV (19%) in rev-vdW-DF2, 0.49 eV (21%) in RPBE. Of 8 differences over 0.3 eV between those cases, r²SCAN+rVV10 had the right sign in 8, and was off by 0.63 eV (39%) on average. Most of the references rest on desorption peaks with an assumed prefactor, and are uncertain by about 15%. The largest misses, on diamond, are each for one mechanism. RPBE has no dispersion term, so can put a state that dispersion binds, as it does a large adsorbed molecule, far too high. The methods' agreement is therefore also counted without it. A value “on a cluster” is a hybrid's on the slab, corrected to the named method on a cluster that is cut from it, and so isn't independent of that hybrid's."], "members": [{"member": "at two bonded surface atoms (Si–F and Si–H)", "r²SCAN+rVV10": 3.31, "CCSD(T) on a cluster": 3.24, "HSE06-D3(BJ)": 3.08, "rev-vdW-DF2": 3.01, "RPBE": 2.9, "ωB97M-V on a cluster": 3.26}, {"member": "at two top atoms that face each other across a trough (Si–F and Si–H)", "note": "No saddle was found. Its own record lists a doubt.", "r²SCAN+rVV10": 3.31, "HSE06-D3(BJ)": 3.17, "rev-vdW-DF2": 3.22, "RPBE": 3.03}], "agreement": {"margin": 0.03, "all methods but CCSD(T) on a cluster and RPBE and ωB97M-V on a cluster": {"on_each_member's_sign": {"agree": 2, "disagree": 0}, "on_each_pair's_order": {"agree": 0, "disagree": 0, "too_close_to_tell": 1}}, "all methods": {"on_each_member's_sign": {"agree": 2, "disagree": 0}, "on_each_pair's_order": {"agree": 0, "disagree": 0, "too_close_to_tell": 1}}, "HSE06-D3(BJ) against r²SCAN+rVV10": {"on_each_member's_sign": {"agree": 2, "disagree": 0}, "on_each_pair's_order": {"agree": 0, "disagree": 0, "too_close_to_tell": 1}, "mean_difference": -0.185, "mean_absolute_difference_as_percent_of_the_mean_size": 5.6, "mean_absolute_difference_in_changes_between_members_as_percent_of_their_mean_size": null}, "rev-vdW-DF2 against r²SCAN+rVV10": {"on_each_member's_sign": {"agree": 2, "disagree": 0}, "on_each_pair's_order": {"agree": 0, "disagree": 0, "too_close_to_tell": 1}, "mean_difference": -0.195, "mean_absolute_difference_as_percent_of_the_mean_size": 5.9, "mean_absolute_difference_in_changes_between_members_as_percent_of_their_mean_size": null}, "RPBE against r²SCAN+rVV10": {"on_each_member's_sign": {"agree": 2, "disagree": 0}, "on_each_pair's_order": {"agree": 0, "disagree": 0, "too_close_to_tell": 1}, "mean_difference": -0.345, "mean_absolute_difference_as_percent_of_the_mean_size": 10.4, "mean_absolute_difference_in_changes_between_members_as_percent_of_their_mean_size": null}}}, {"quantity": "the reaction energy, in eV", "methods_and_checks": ["Plane-wave PAW DFT on slabs in the DFT code, with no zero-point terms. A learned potential proposed the structures, r²SCAN+rVV10 converged them, and any other method is a single point on those. This sort of step missed our check against measurements. Against 6 measured barriers to the desorption of H₂ from Si, Ge and diamond, and of HCl and HBr from Ge, with zero-point terms added and the lowest of our mechanisms for each, r²SCAN+rVV10 was off by 0.33 eV on average (15% of their mean size), and too high in 4. On the same structures the error was 0.34 eV (15%) in HSE06-D3(BJ), 0.43 eV (19%) in rev-vdW-DF2, 0.49 eV (21%) in RPBE. Of 8 differences over 0.3 eV between those cases, r²SCAN+rVV10 had the right sign in 8, and was off by 0.63 eV (39%) on average. Most of the references rest on desorption peaks with an assumed prefactor, and are uncertain by about 15%. The largest misses, on diamond, are each for one mechanism. RPBE has no dispersion term, so can put a state that dispersion binds, as it does a large adsorbed molecule, far too high. The methods' agreement is therefore also counted without it. A value “on a cluster” is a hybrid's on the slab, corrected to the named method on a cluster that is cut from it, and so isn't independent of that hybrid's."], "members": [{"member": "at two bonded surface atoms (Si–F and Si–H)", "r²SCAN+rVV10": 3.31, "CCSD(T) on a cluster": 3.19, "HSE06-D3(BJ)": 3.08, "rev-vdW-DF2": 3.01, "RPBE": 2.72, "ωB97M-V on a cluster": 3.26}, {"member": "at two top atoms that face each other across a trough (Si–F and Si–H)", "note": "Its own record lists a doubt.", "r²SCAN+rVV10": 3.31, "HSE06-D3(BJ)": 3.15, "rev-vdW-DF2": 3.22, "RPBE": 2.89}], "agreement": {"margin": 0.03, "all methods but CCSD(T) on a cluster and RPBE and ωB97M-V on a cluster": {"on_each_member's_sign": {"agree": 2, "disagree": 0}, "on_each_pair's_order": {"agree": 0, "disagree": 0, "too_close_to_tell": 1}}, "all methods": {"on_each_member's_sign": {"agree": 2, "disagree": 0}, "on_each_pair's_order": {"agree": 0, "disagree": 0, "too_close_to_tell": 1}}, "HSE06-D3(BJ) against r²SCAN+rVV10": {"on_each_member's_sign": {"agree": 2, "disagree": 0}, "on_each_pair's_order": {"agree": 0, "disagree": 0, "too_close_to_tell": 1}, "mean_difference": -0.195, "mean_absolute_difference_as_percent_of_the_mean_size": 5.9, "mean_absolute_difference_in_changes_between_members_as_percent_of_their_mean_size": null}, "rev-vdW-DF2 against r²SCAN+rVV10": {"on_each_member's_sign": {"agree": 2, "disagree": 0}, "on_each_pair's_order": {"agree": 0, "disagree": 0, "too_close_to_tell": 1}, "mean_difference": -0.195, "mean_absolute_difference_as_percent_of_the_mean_size": 5.9, "mean_absolute_difference_in_changes_between_members_as_percent_of_their_mean_size": null}, "RPBE against r²SCAN+rVV10": {"on_each_member's_sign": {"agree": 2, "disagree": 0}, "on_each_pair's_order": {"agree": 0, "disagree": 0, "too_close_to_tell": 1}, "mean_difference": -0.505, "mean_absolute_difference_as_percent_of_the_mean_size": 15.3, "mean_absolute_difference_in_changes_between_members_as_percent_of_their_mean_size": null}}}]}